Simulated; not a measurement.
{"formula": "MnPd3Pt3", "space_group": "R-3", "property": "electric field gradients and quadrupole couplings", "method": {"name": "r²SCAN", "program": "our DFT code", "known_error": "These runs use our DFT code's usual PAW data, as the ground state did."}, "notes": ["The gradients are for atoms at rest. Vzz is the tensor's principal value of largest size. A coupling is the size of eQVzz/h, for the isotope's tabulated quadrupole moment Q (Stone, IAEA, INDC(NDS)-0833, 2021).", "Spin–orbit coupling is left out, which can move the gradients at and beside Pt. In our tests it moved some heavy elements' by next to nothing, and Bi's in Bi₂Se₃ by over half.", "We haven't compared a gradient at Pt with measurement, so the known error doesn't cover it.", "The remaining notes are on the crystal's structure and ground state.", "r²SCAN can give a metal moments that are too large, or that the real one lacks, and can choose the wrong order."], "caution": "Some of these results are doubtful; see the notes after them.", "structure": {"cell": {"a": 7.326, "c": 13.553}, "sites": [["Mn", "6c", 0, 0, 0.2478], ["Pd", "18f", 0.0487, 0.2388, 0.4167], ["Pt", "18f", 0.0508, 0.2413, 0.9169]], "relaxed_in": "r²SCAN", "starting_structure": "a calculated one from the Alexandria database"}, "values": {"sites": {"Mn": {"Vzz_1e21_V_per_m2": 0.38, "asymmetry": 0.3, "isotope": "55Mn", "quadrupole_coupling_size_MHz": 3.06, "highest_NQR_line_MHz": 0.902}, "Pd": {"Vzz_1e21_V_per_m2": 1.39, "asymmetry": 0.46, "isotope": "105Pd", "quadrupole_coupling_size_MHz": 22.2, "highest_NQR_line_MHz": 6.42}, "Pt": {"Vzz_1e21_V_per_m2": -3.23, "asymmetry": 0.6}}}, "ground_state": {"method": "r²SCAN", "program": "our DFT code", "energy_above_hull_meV_per_atom": 35, "magnetic_order": "antiferromagnetic"}, "notes_on_the_results": {"notes": ["At Pt, a coarser mesh of k-points changes the gradient by 5%.", "By Löwdin's projections in our DFT code, Pt's d orbitals hold 9.02 electrons, and dxy + dx²−y² − (dxz + dyz)/2 − dz² is −0.10, with z along the axis of Vzz. These counts move charge from anions to cations, so they compare only between sites with like neighbours, and to about 0.03 electron. A positive imbalance makes Vzz more positive, but uneven p orbitals, which aren't counted, often outweigh it.", "The gradient at Pd and Pt is what is left of large parts that cancel. In our repeats of gradients over 0.3 × 10²¹ V/m² that passed our other checks, our DFT code's and VASP's sizes differed by over a quarter at 3 of 36 sites of Pd.", "At Mn and Pd, a coarser mesh of k-points may change the gradient by up to a quarter, or by 0.04 × 10²¹ V/m² where it is small.", "The gradients are those of the magnetic state, whose order, uneven filling of the orbitals or slight distortion can give a site a gradient or an asymmetry that the structure's symmetry forbids. Where it makes a site's atoms differ, the largest is given. Vzz runs from −3.23 to −2.91 at Pt and from +1.22 to +1.39 at Pd. An NQR line leaves out the hyperfine field of that order, which would split it."]}, "run_times": {"this_property": ["Our DFT code, r²SCAN single point with electric field gradients (28 atoms, 280 k-points, spin-polarised): 99 s on 60 vCPUs (Intel Xeon).", "Our DFT code, r²SCAN single point with electric field gradients on a coarser k-mesh as a check (28 atoms, 144 k-points, spin-polarised): 2.0 min on 16 vCPUs (Intel Xeon).", "Our DFT code, r²SCAN single point (28 atoms, 224 k-points, spin-polarised): 4.7 min on 16 vCPUs (Intel Xeon).", "Together these used 3.4 vCPU-hours."]}}